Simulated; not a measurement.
{"formula": "Ba2PbTe3", "space_group": "Immm", "property": "Bader charges", "method": {"name": "r²SCAN+rVV10, with Bader's analysis of the density", "program": "our DFT code", "known_error": "In our tests on over 100 crystals, our DFT code's and VASP's mean charges of an element differed by 0.01 e in the median, and by about 0.3 e at most, in perchlorates, where our DFT code's match a calculation with all the electrons."}, "notes": ["A Bader charge is not an oxidation state: in a salt it's usually smaller, and in an alloy it also counts how the atoms share the space.", "Our own script averages the atoms' charges, and gives any maximum of the density on a bond between two like atoms of a non-metal or metalloid to those atoms.", "The values leave out spin–orbit coupling.", "The remaining notes are on the crystal's structure and ground state.", "Without spin–orbit coupling, the gap in r²SCAN+rVV10 of a compound of Pb, Bi or Po can be far wider than the real one, as it is in PbTe and Bi₂Te₃.", "With spin–orbit coupling a gap in r²SCAN+rVV10 is usually too narrow, so it needn't be nearer the real one than the gap without."], "values": {"mean_charges_e": {"Ba": 1.4, "Pb": 0.83, "Te": -1.21}, "mean_basin_volumes_Å3": {"Ba": 29.2, "Pb": 29.8, "Te": 51.1}}, "structure": {"cell": {"a": 4.839, "b": 6.863, "c": 14.536}, "sites": [["Ba", "4i", 0, 0, 0.3323], ["Pb", "2a", 0, 0, 0], ["Te", "2d", 0.5, 0, 0.5], ["Te", "4j", 0.5, 0, 0.1568]], "relaxed_in": "r²SCAN+rVV10", "starting_structure": "a calculated one from the Alexandria database"}, "ground_state": {"method": "r²SCAN+rVV10", "program": "our DFT code", "energy_above_hull_meV_per_atom": 32, "magnetic_order": "none"}, "run_times": {"this_property": ["Our DFT code, r²SCAN+rVV10 single point with Bader charges (6 atoms, 160 k-points): 37 s on 4 vCPUs (Intel Xeon)."]}}